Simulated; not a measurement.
{"formula": "Ni5Pt6", "space_group": "P2/m", "property": "relaxed structure and formation energy", "method": {"name": "r²SCAN", "program": "our DFT code", "known_error": "On magnetic metals in our tests, it missed measured formation enthalpies by 0.08 eV per atom and volumes by 2% on average. Its competing phases and elements may have used any of our builds. Put on one zero, their energies agreed within 0.13 meV per atom in nine of ten, but about one magnetic run in fifty ended in another state."}, "notes": ["A learned potential took the relaxation's first steps, and DFT finished it. No distortion of lower symmetry was looked for, except any that an order of spins or orbitals brings, so the crystal may be unstable against one.", "The values with spin–orbit coupling rest on a further run, with no atom moved and the spins started along c. All the others leave it out. In our tests on six compounds, our DFT code and VASP differed by 0.01 eV per atom on average in the coupling's effect on the formation energy.", "The hull is built from a list of measured and predicted phases of these elements, in the same method. Most of those were relaxed by a learned potential and then loosely by DFT, which in a few left the potential's cell as it was.", "In our tests the cohesive energies of 22 transition metals missed by 0.4 eV per atom on average, and a compound carries its elements' errors in proportion.", "The states at the Fermi level are averaged over about 0.1 eV.", "A label such as Ni1 counts that element's sites, in the structure's order.", "The formation energy is relative to ferromagnetic fcc Ni and fcc Pt.", "r²SCAN can give a metal moments that are too large, or that the real one lacks, and can choose the wrong order."], "structure": {"cell": {"a": 4.43, "b": 5.392, "c": 6.455, "beta": 94.75}, "sites": [["Ni", "1a", 0, 0, 0], ["Ni", "2m", 0.3344, 0, 0.666], ["Ni", "2n", 0.335, 0.5, 0.6675], ["Pt", "2j", 0.5, 0.253, 0], ["Pt", "4o", 0.1647, 0.2529, 0.3302]], "relaxed_in": "r²SCAN", "before_relaxation": {"source": "a calculated one from the Alexandria database", "space_group": "P2/m", "cell": {"a": 4.461, "b": 5.449, "c": 6.495, "beta": 94.69}, "sites": [["Ni", "1a", 0, 0, 0], ["Ni", "2m", 0.3364, 0, 0.6665], ["Ni", "2n", 0.3388, 0.5, 0.6665], ["Pt", "2j", 0.5, 0.2539, 0], ["Pt", "4o", 0.1605, 0.2527, 0.328]]}}, "values": {"formation_energy_eV_per_atom": -0.048, "energy_above_hull_meV_per_atom": 82, "cohesive_energy_eV_per_atom": 5.26, "band_gap_eV": 0.0, "states_at_fermi_level_per_eV_per_atom": 0.89, "unenhanced_sommerfeld_coefficient_mJ_per_K2_per_mol_of_atoms": 2.09, "density_g_per_cm3": 15.82, "volume_Å3_per_atom": 13.97, "magnetic_order": "ferromagnetic", "kind_of_order_is_decided_in_this_method": true, "net_moment_μB_per_formula_unit": 6.91, "formation_energy_with_spin_orbit_eV_per_atom": -0.036, "band_gap_with_spin_orbit_eV": 0.0, "states_at_fermi_level_with_spin_orbit_per_eV_per_atom": 0.89, "dimensions_of_bonding": 3, "is_polar": false, "nearest_neighbours_Å": {"Ni–Pt": 2.58}, "neighbours": {"Ni1": "8 Pt (4 at 2.58 and 4 at 2.60 Å) and 2 Ni at 2.72 Å", "Ni2": "8 Pt (4 at 2.60, 2 at 2.61 and 2 at 2.62 Å) and 4 Ni (1 at 2.69, 2 at 2.70 and 1 at 2.72 Å) [cuboctahedron]", "Ni3": "8 Pt (6 at 2.58 and 2 at 2.61 Å) and 3 Ni (2 at 2.70 and 1 at 2.71 Å)", "Pt1": "6 Ni (2 at 2.58, 2 at 2.60 and 2 at 2.61 Å) and 4 Pt (1 at 2.66, 2 at 2.70 and 1 at 2.73 Å)", "Pt2": "7 Ni at 2.58 to 2.62 Å and 4 Pt (1 at 2.66, 1 at 2.70 and 2 at 2.73 Å)"}, "lowest_mixture_of_other_formulas": [{"formula": "NiPt", "space_group": "P4/mmm", "share_of_atoms": 0.727, "formation_energy_eV_per_atom": -0.132, "structure_is_from": "the Materials Project"}, {"formula": "NiPt2", "space_group": "I4/mmm", "share_of_atoms": 0.273, "formation_energy_eV_per_atom": -0.125, "structure_is_from": "Alexandria"}], "energy_above_that_mixture_meV_per_atom": 82}, "notes_on_the_results": {"notes": ["Another structure of this formula, one from Alexandria in space group P1, lies 34 meV per atom below the crystal. That structure has a formation energy of −0.082 eV per atom and 13.5 Å³ per atom, and is listed with 11 atoms in its primitive cell. On its own mesh of k-points, that structure's gap is zero in r²SCAN."]}, "run_times": {"relaxation_and_ground_state": ["The learned potential PET-OMat, first guess at the structure, which DFT may not use (11 atoms): 8 s on 4 vCPUs (AMD EPYC).", "Our DFT code, r²SCAN single point, 2 runs (11 atoms): 14 s (224 k-points, light settings) and 22 s (60 k-points, spin-polarised) on 4 vCPUs (AMD EPYC).", "Our DFT code, r²SCAN single point, 42 runs (spin-polarised): from 11 s (11 atoms, 224 k-points, light settings) to 1.7 min (44 atoms, 60 k-points, light settings) on 16 vCPUs (AMD EPYC), summing to 21 min.", "Our DFT code, r²SCAN relaxation, 5 runs (spin-polarised): from 25 s (11 atoms, 270 k-points, 5 steps) to 1.9 min (22 atoms, 270 k-points, 4 steps) on 16 vCPUs (AMD EPYC), summing to 4.7 min.", "Our DFT code, r²SCAN single point with band energies (11 atoms, 550 k-points, bands at 416 k-points, spin-polarised): 49 s on 16 vCPUs (AMD EPYC).", "Our DFT code, r²SCAN single point with density of states (11 atoms, 126 k-points, 1,008-point k-mesh for the density of states, spin-polarised): 20 s on 16 vCPUs (AMD EPYC).", "Our DFT code, r²SCAN+SOC single point with density of states (11 atoms, 126 k-points, 1,008-point k-mesh for the density of states): 1.7 min on 16 vCPUs (AMD EPYC).", "Together these used 7.6 vCPU-hours."]}}